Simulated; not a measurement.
{"formula": "BiNb2O6", "space_group": "C2/m", "property": "magnetic moments under pressure", "method": {"name": "r²SCAN, from cells of slightly less and more volume with the shape and atoms relaxed, at 0 K", "program": "dft", "known_error": "In our tests of r²SCAN on three strongly magnetic metals, the net moment's fall with pressure was within 12% of the measured one in two of them, but three times too small in YFe₂, and in 29 crystals whose d ln m/d ln V was 1 or more, another meta-GGA found no magnetic order in half, and typically differed by a factor of two in the rest."}, "notes": ["The values leave out spin–orbit coupling.", "The remaining notes are on the crystal's structure and ground state.", "Without a U, r²SCAN can turn an insulating oxide or halide with moments into a metal.", "r²SCAN can give a metal moments that are too large, or that the real one lacks, and can choose the wrong order."], "caution": "The crystal's structure or ground state is in some doubt; see the notes after the results.", "structure": {"cell": {"a": 10.084, "b": 3.889, "c": 7.254, "beta": 115.85}, "sites": [["Bi", "2a", 0, 0, 0], ["Nb", "4i", 0.179, 0, 0.6185], ["O", "4i", 0.0197, 0, 0.6867], ["O", "4i", 0.2888, 0, 0.4186], ["O", "4i", 0.3439, 0, 0.8797]], "relaxed_in": "r²SCAN", "starting_structure": "a calculated one from the Alexandria database"}, "values": {"log_moment_slope_with_log_volume": 0.23, "hydrostatic_bulk_modulus_GPa": 124}, "ground_state": {"method": "r²SCAN", "program": "dft", "energy_above_hull_meV_per_atom": 115, "magnetic_order": "antiferromagnetic"}, "notes_on_the_results": {"notes": ["With 2% less and more volume (steps of 0.02 in ln V), and the shape and atoms relaxed, in the same magnetic order, the pressure changes by +2.58 and −2.38 GPa, which is a bulk modulus of 124 GPa. Each 1% of volume changes a by 0.31%, b by 0.23% and c by 0.47%, and the angles too.", "The integral of the spin density's size, which is 0.12 μB per atom, changes by −0.47% when squeezed and by +0.45% when stretched, so d ln m/d ln V is 0.23.", "The remaining notes are on the crystal's structure and ground state.", "Spin–orbit coupling takes the ground state's density of states at the Fermi level from 0.13 to 0.23 per eV per atom.", "The moments vanish in a run with spin–orbit coupling, so the magnetic order that is given may exist only without it."]}, "run_times": {"this_property": ["r²SCAN relaxation in a fixed cell, 7 runs (18 atoms, 336 k-points, spin-polarised): from 23 s (3 steps) to 67 s (6 steps) on 16 vCPUs (AMD EPYC), summing to 4.7 min."]}}